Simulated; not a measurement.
{"formula": "BaPbBr2F2", "space_group": "P4mm", "property": "spin–orbit splittings at the band edges", "method": {"name": "r²SCAN with spin–orbit coupling", "program": "dft", "known_error": "In our tests on 11 semiconductors with no atom heavier than tellurium, r²SCAN's split-off energies were typically 5% under the measured ones (in Carrier and Wei, arXiv:cond-mat/0403409), while its gaps are usually too narrow, and its spin splittings have had only one test against measurement (Sakano et al., arXiv:1205.3005)."}, "notes": ["The bands, and so the gap, were made self-consistent with spin–orbit coupling, with no atom moved.", "Coordinates of k are in the reciprocal axes of the conventional cell.", "The remaining notes are on the crystal's structure and ground state.", "Without spin–orbit coupling, the gap in r²SCAN of a halide of Tl or Pb is typically about 10% too narrow.", "With spin–orbit coupling a gap in r²SCAN is usually too narrow, so it needn't be nearer the real one than the gap without."], "values": {"r²SCAN_gap_without_the_coupling_eV": 3.73, "r²SCAN_gap_with_the_coupling_eV": 3.22, "valence_top_at": "near k = (0.15, 0, 0.5)", "conduction_bottom_at": "near k = (0.02, 0, 0.5)", "valence_spin_splitting_meV": 130, "conduction_spin_splitting_meV": 18, "conduction_spin_splitting_coefficient_α_eV_Å": 0.31}, "structure": {"cell": {"a": 4.368, "c": 7.506}, "sites": [["Ba", "1a", 0, 0, 0], ["Pb", "1b", 0.5, 0.5, 0.383], ["Br", "1a", 0, 0, 0.5318], ["Br", "1b", 0.5, 0.5, 0.83], ["F", "2c", 0.5, 0, 0.1971]], "relaxed_in": "r²SCAN", "starting_structure": "a calculated one from the Open Quantum Materials Database"}, "ground_state": {"method": "r²SCAN", "program": "dft", "energy_above_hull_meV_per_atom": 15, "magnetic_order": "none"}, "notes_on_the_results": {"notes": ["Without the coupling, neither edge is a threefold level that lies clear of the other bands, so no split-off energy is given.", "Spins at the valence edge: the band's two branches lie 128 meV apart. The edge is a valley away from the k-points at which time reversal makes them meet, so it has no linear coefficient. Of such points the band comes nearest to the edge at Z, 108 meV lower, near which its branches part by 2αk, with α of 0.65 eV Å across [0 0 1] and next to nothing along it.", "Spins at the conduction edge: the band's two branches lie 18 meV apart. The edge lies 0.030 Å⁻¹ from Z, where time reversal makes them meet, and 4.1 meV lower than the band there. Near Z they part by 2αk, with a linear coefficient α of 0.31 eV Å across [0 0 1] and next to nothing along it. The spins circle round the point at right angles to k, in Rashba's pattern. Their component along any one axis makes up at most 50% of their squared length, with each direction of k weighted by its splitting squared. Rashba's pattern makes up 100% of the spins' squared length, with the same weights."]}, "run_times": {"this_property": ["r²SCAN+SOC single point with band energies (6 atoms, 64 k-points, with a search for the band edges over many further k-points): 18 s on 16 vCPUs (Intel Xeon)."]}}